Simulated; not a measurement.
{"property": "formation energy and charge levels of a defect in a 2D semiconductor or insulator", "host": "monolayer HfS₂ (1T)", "formula": "HfS2", "defect": "Fe on a site of Hf", "symbol": "Fe_Hf", "series": ["Atoms on a site of Hf, in monolayer HfS₂, with what is put in changing", "Monolayers with Fe on the site of a cation, with the host changing"], "method": "Plane-wave PAW DFT in our DFT code, on a free-standing monolayer that repeats only in its plane, with no symmetry and no vibrations. r²SCAN+rVV10 made 79 rough relaxations in a cell of 36 sites at one k-point, from different sites, remade bonds, random moves and net spins, and from the lowest neutral shapes among 120 relaxations in the learned potential PET-MAD and in another. r²SCAN+rVV10 relaxed the lowest few at each charge in the main cell of 108 sites at Γ, and HSE06, which has no dispersion here, relaxed the lowest few of those, and each charge's shape at the next. r²SCAN+rVV10 also tried HSE06's lowest. rev-vdW-DF2 relaxed only r²SCAN+rVV10's lowest, or failing that HSE06's. Each of these three functionals has its own lattice, which is held. Forces were brought under 0.025 eV/Å. The charges from −2 to +2 were tried. The screened hybrid is a single point on HSE06's structure. It is r²SCAN with a share of exact exchange that follows the sheet's calculated screening, from 10% at short range to 100% at long range. Spin–orbit coupling is only in the values that name it, which are single points with any moment along the normal. Each listed charge's lowest state in the main cell was tested by our DFT code's search for lower electronic states. A charged cell is corrected to a lone defect by our own form of the dielectric-slab correction (after Komsa and others, Phys. Rev. X 4, 031044), with r²SCAN+rVV10's static polarisabilities and the far atoms' potentials.", "lab_check_and_known_error": "This kind missed its lab check for levels, sites and ionisation energies, and passed it for the type of doping. The levels were measured by tunnelling in Mo and W dichalcogenides on substrates, while these sheets are free, and are themselves uncertain by 0.1 to 0.35 eV. With spin–orbit shifts added, HSE06's one-electron levels missed 21 measured depths by 0.30 eV on average (14% of the gap, against a mark of 10%), mostly by being shallower, and ordered 87% of clearly different pairs rightly. Its charge transition levels missed 12 by 0.29 eV (15%), the screened hybrid's by 0.27 (14%), and both ordered only 55% rightly. HSE06 had the measured type of doping in 24 of 26 cases, and the site, shape or spin in 10 of 14, some of them measured on thicker crystals, and two hosts' ionisation energies missed by 3% on average. Before doubtful measurements were set aside those were 25 of 29, 10 of 15 and, for three hosts, 6%. No formation energy was checked against a measurement. In r²SCAN+rVV10, and mostly in Mo and W dichalcogenides, a cell about twice as large moved formation energies and levels by 0.02 eV on average (under 1% of the mean energy or gap), though a shallow carrier's can move by 0.2. In that functional VASP repeated 49 formation energies to 0.02 eV on average (0.7% of their mean size), and 99 levels to under 0.01 eV (0.3% of the gap). In 59 cases from across this kind, a search with three times the starts found an HSE06 state that was over 0.1 eV lower (4% of a typical gap) at 10 of 195 charges, by up to 0.85 eV, though at none in a Mo or W dichalcogenide.", "definitions": "A defect counts as named while its guests stay near their sites and no other atom leaves its own by most of a bond. Other defects of the same atoms, such as swaps, weren't searched in full. Charge transition levels are thermodynamic, between the lowest shapes and spins found at each charge, and include the weakly screened energy of charging a sheet in vacuum. Of the band gaps, only the screened hybrid's and G₀W₀'s have that energy too, so a level just beyond another method's edge (a negative depth) can be inside a free sheet's gap. The screened hybrid's depths can be a few tenths of an eV too large, as its gap is mostly wider than G₀W₀'s and lacks spin–orbit coupling. A substrate or a dielectric would narrow the gap, and make donors and acceptors shallower. A carrier spreads over the cell if its mean weight on the outer half of the atoms is over 60% of that on all. A charge that is only such a carrier isn't counted, and a method that doesn't hold a charge has no value for its levels. A defect that is positive at mid-gap acts as a donor, and one that is negative as an acceptor, while a neutral one may still be a deep trap. There two charges are given where a level lies within 0.1 eV, and a neutral defect's spread carrier counts as given up. The screening length is 2π times the in-plane polarisability. One-electron levels are Kohn–Sham eigenvalues above that method's valence band, aligned by the far atoms with no charge correction. They're among the ten bands on either side of the last filled one, less those that spread over the cell. Without spin or spin–orbit coupling each holds two electrons. HSE06's solid reservoirs have r²SCAN+rVV10's cells, which are scaled to its own minimum unless they hold layers, chains or molecules. In a limit that is rich in one of the host's elements, the monolayer sets the other's, and no further compound is considered. A method in which the monolayer is unstable against its elements has no such limits. Heights count from the bent sheet, and nearest atoms are in Å from the defect's middle, with z along the normal. Moments are Hirshfeld's. A small v is a vacancy.", "notes": ["The functionals differ over magnetic metals, and HSE06 suits them least, so formation energies from metallic Fe are less sure, though the levels don't rest on that. In HSE06, r²SCAN+rVV10 and rev-vdW-DF2 that metal has 2.9, 2.6 and 2.1 μB, and a cohesion of 3.3, 4.9 and 5.0 eV an atom.", "Fe_Hf(+2) is counted, in r²SCAN+rVV10 and the runs that start from it, with a net spin of 2 μB.", "Fe_Hf(+1) is counted, in r²SCAN+rVV10 and the runs that start from it, with a net spin of 3 μB and another shape. There: One Fe lies on a site of Hf, with 6 S at 2.35 Å and 6 Hf at 3.63 Å.", "Fe_Hf(0) is counted, in r²SCAN+rVV10 and the runs that start from it, with a net spin of 2 μB.", "In the screened hybrid the charge +2 is stable over less than 0.15 eV, which is within the method's error.", "In the screened hybrid the charge +1 is stable over less than 0.15 eV, which is within the method's error."], "host_values": {"lattice_constants_Å": {"HSE06": [3.649], "r²SCAN+rVV10": [3.633], "rev-vdW-DF2": [3.629]}, "bonds_in_HSE06_Å": {"Hf–S": [2.55]}, "band_gap_eV": {"HSE06": 2.18, "screened hybrid": 3.05, "r²SCAN+rVV10": 1.63, "rev-vdW-DF2": 1.22, "r²SCAN+rVV10 with spin–orbit coupling": 1.56, "G₀W₀ from r²SCAN, on HSE06's structure": 3.04}, "valence_band_from_the_vacuum_eV": {"HSE06": -7.06, "screened hybrid": -7.5, "r²SCAN+rVV10": -6.71, "rev-vdW-DF2": -6.52, "r²SCAN+rVV10 with spin–orbit coupling": -6.64}, "static_screening_length_in_r²SCAN+rVV10_Å": 101.8, "carriers_trapped_by_the_perfect_sheet": {"about": "In the same cells and methods, the sheet with no defect was searched for a pair of holes or of electrons that traps itself, from joined atoms and broken bonds, and in HSE06 for a single carrier, from a few distortions. A positive depth means that they are lower trapped than in the band, and a negative one that the state is metastable. No barrier to trapping was calculated, and none of this was checked against a measurement.", "states": [{"carriers": "two holes", "structure_in_HSE06": "Of the host's atoms, these have drawn together: S–S from 3.65 to 2.09 Å. Of the host's atoms, these have drawn apart: Hf–S from 2.55 to 3.66 Å (×2). The sheet bends by 0.2 Å across the cell.", "transition": "(+2/0)", "above_the_valence_band_eV": {"HSE06": -0.27, "screened hybrid": 0.06, "r²SCAN+rVV10": -0.7}}]}, "formation_energy_eV_per_formula_unit": {"HSE06": -5.32, "r²SCAN+rVV10": -5.21, "rev-vdW-DF2": -4.72}}, "formation_energy_when_neutral_eV": {"caution": "Some of these results are doubtful; see the notes after them.", "from bcc Fe and hcp Hf": {"HSE06": 5.16, "r²SCAN+rVV10": 5.29, "rev-vdW-DF2": 4.85}, "on the two limits": "They are lower bounds, since a guest's own compounds with the host's elements may form first, which can raise them by several eV.", "Hf-rich, with Fe from bcc Fe": {"HSE06": 5.16, "r²SCAN+rVV10": 5.29, "rev-vdW-DF2": 4.85}, "S-rich, with Fe from bcc Fe": {"HSE06": -0.15, "r²SCAN+rVV10": 0.08, "rev-vdW-DF2": 0.14}, "notes_on_the_results": {"caution": ["At the charge 0, r²SCAN+rVV10 has another shape or spin than HSE06, and rev-vdW-DF2 starts from that."]}}, "charge_with_the_Fermi_level_at_mid_gap": {"HSE06": "-1", "screened hybrid": "-1", "r²SCAN+rVV10": "-1", "rev-vdW-DF2": "0"}, "charges_stable_within_the_gap": {"HSE06": [1, 0, -1, -2], "screened hybrid": [2, 1, 0, -1, -2]}, "charge_transition_levels": [{"transition": "(+2/+1)", "caution": "Some of these results are doubtful; see the notes after them.", "from_the_vacuum_eV": {"HSE06": -7.3, "screened hybrid": -7.25, "r²SCAN+rVV10": -7.63, "rev-vdW-DF2": -7.53, "r²SCAN+rVV10 with spin–orbit coupling": -7.63}, "above_the_valence_band_eV": {"HSE06": -0.24, "screened hybrid": 0.24, "r²SCAN+rVV10": -0.93, "rev-vdW-DF2": -1.01, "r²SCAN+rVV10 with spin–orbit coupling": -0.99}, "below_the_conduction_band_eV": {"HSE06": 2.42, "screened hybrid": 2.81, "r²SCAN+rVV10": 2.55, "rev-vdW-DF2": 2.23, "r²SCAN+rVV10 with spin–orbit coupling": 2.55}, "notes_on_the_results": {"caution": ["In HSE06 and the screened hybrid the perfect sheet's own level for trapped holes is deeper than this one or within 0.2 eV of it, so in this step the defect holds them little better, if at all. At the charge +2, r²SCAN+rVV10 has another shape or spin than HSE06, and rev-vdW-DF2 starts from that. At the charge +1, r²SCAN+rVV10 has another shape or spin than HSE06, and rev-vdW-DF2 starts from that. At the charge +2 the carrier is lower when spread over the cell in r²SCAN+rVV10, where a higher state that holds it is counted."]}}, {"transition": "(+1/0)", "from_the_vacuum_eV": {"HSE06": -6.9, "screened hybrid": -7.14, "r²SCAN+rVV10": -6.7, "rev-vdW-DF2": -6.61, "r²SCAN+rVV10 with spin–orbit coupling": -6.7}, "above_the_valence_band_eV": {"HSE06": 0.16, "screened hybrid": 0.36, "r²SCAN+rVV10": 0.0, "rev-vdW-DF2": -0.09, "r²SCAN+rVV10 with spin–orbit coupling": -0.06}, "below_the_conduction_band_eV": {"HSE06": 2.02, "screened hybrid": 2.7, "r²SCAN+rVV10": 1.62, "rev-vdW-DF2": 1.32, "r²SCAN+rVV10 with spin–orbit coupling": 1.62}, "notes_on_the_results": {"caution": ["At the charge +1, r²SCAN+rVV10 has another shape or spin than HSE06, and rev-vdW-DF2 starts from that. At the charge 0, r²SCAN+rVV10 has another shape or spin than HSE06, and rev-vdW-DF2 starts from that."]}}, {"transition": "(0/-1)", "caution": "Some of these results are doubtful; see the notes after them.", "from_the_vacuum_eV": {"HSE06": -6.56, "screened hybrid": -6.51, "r²SCAN+rVV10": -6.18, "rev-vdW-DF2": -5.58, "r²SCAN+rVV10 with spin–orbit coupling": -6.18}, "above_the_valence_band_eV": {"HSE06": 0.5, "screened hybrid": 0.98, "r²SCAN+rVV10": 0.53, "rev-vdW-DF2": 0.94, "r²SCAN+rVV10 with spin–orbit coupling": 0.46}, "below_the_conduction_band_eV": {"HSE06": 1.68, "screened hybrid": 2.07, "r²SCAN+rVV10": 1.1, "rev-vdW-DF2": 0.28, "r²SCAN+rVV10 with spin–orbit coupling": 1.1}, "notes_on_the_results": {"caution": ["At the charge 0, r²SCAN+rVV10 has another shape or spin than HSE06, and rev-vdW-DF2 starts from that."]}}, {"transition": "(-1/-2)", "from_the_vacuum_eV": {"HSE06": -5.19, "screened hybrid": -5.07, "r²SCAN+rVV10": -4.94, "rev-vdW-DF2": -5.12, "r²SCAN+rVV10 with spin–orbit coupling": -4.94}, "above_the_valence_band_eV": {"HSE06": 1.87, "screened hybrid": 2.43, "r²SCAN+rVV10": 1.76, "rev-vdW-DF2": 1.4, "r²SCAN+rVV10 with spin–orbit coupling": 1.7}, "below_the_conduction_band_eV": {"HSE06": 0.32, "screened hybrid": 0.63, "r²SCAN+rVV10": -0.14, "rev-vdW-DF2": -0.18, "r²SCAN+rVV10 with spin–orbit coupling": -0.14}}], "agreement_of_the_methods": "HSE06, r²SCAN+rVV10 and rev-vdW-DF2 agree on the sign of the formation energy from the elements, and span 0.44 eV, or 8% of the largest. HSE06, screened hybrid, r²SCAN+rVV10 and rev-vdW-DF2 disagree on its charge at mid-gap. From the vacuum, the 4 functionals' (+2/+1) levels span 0.38 eV, or 17% of HSE06's gap. From the vacuum, the 4 functionals' (+1/0) levels span 0.53 eV, or 24% of HSE06's gap. From the vacuum, the 4 functionals' (0/-1) levels span 0.98 eV, or 45% of HSE06's gap. From the vacuum, the 4 functionals' (-1/-2) levels span 0.25 eV, or 11% of HSE06's gap.", "states": [{"charge": 2, "method": "HSE06", "net_spin_μB": 4, "structure": "One Fe lies 0.15 Å along the normal and 0.13 Å sideways from a site of Hf, with 6 S at 2.29 (×2), 2.39 (×2), 2.52 and 2.60 Å and 2 Hf at 3.55 Å. Of the host's atoms, these have drawn together: S–S from 3.65 to 2.01 Å. Of the host's atoms, these have drawn apart: Hf–S from 2.55 to 3.64 Å (×2). The sheet bends by 0.2 Å across the cell.", "largest_moments_μB": ["Fe 3.63", "S 0.17", "S -0.15", "S -0.15", "S 0.12", "S 0.12", "S 0.11"], "Bader_charges_e": ["Fe +1.31"], "one_electron_levels_in_the_gap_eV": {"HSE06": ["0.80: up, empty, 82% on S, 12% on Fe, 5% on Hf", "1.90: down, empty, 63% on Fe, 22% on S, 15% on Hf", "1.97 (×2): down, empty, 61% on Fe, 26% on S, 13% on Hf", "2.16: down, empty, 44% on Fe, 41% on S, 16% on Hf"], "r²SCAN+rVV10 with spin–orbit coupling": ["0.96: empty", "1.00 (×2): empty", "1.12: empty", "1.42: empty"]}, "charge_correction_eV": 1.89, "nearest_atoms": ["Fe 0.00 0.00 -0.24", "S -1.64 -0.21 1.48", "S -0.64 1.52 1.48", "S 1.62 1.10 -1.42", "S -0.14 -1.95 -1.42", "S 1.68 -0.97 1.36", "S -1.92 1.11 -1.58", "Hf 1.74 -3.08 0.01", "Hf 3.54 0.03 0.01", "Hf -2.11 3.24 -0.30", "Hf -3.86 0.21 -0.30", "Hf 1.96 3.34 -0.30", "Hf -1.92 -3.37 -0.30"], "next_states_found": [{"higher_by_eV": {"HSE06": 0.13}, "net_spin_μB": 2, "structure": "One Fe lies 0.09 Å along the normal and 0.06 Å sideways from a site of Hf, with 6 S at 2.30 (×2), 2.34 (×2), 2.37 and 2.41 Å and 2 Hf at 3.58 Å. Of the host's atoms, these have drawn together: S–S from 3.65 to 2.02 Å. Of the host's atoms, these have drawn apart: Hf–S from 2.55 to 3.64 Å (×2)."}, {"higher_by_eV": {"HSE06": 0.3}, "net_spin_μB": 2, "structure": "One Fe lies 0.42 Å sideways from a site of Hf, with 6 S at 2.23 (×2), 2.33 (×2) and 2.41 (×2) Å and 3 Hf at 3.37 and 3.48 (×2) Å. Around a taken site of Hf, S–S has closed from 3.65 to 3.20 Å (×2). Of the host's atoms, these have drawn together: S–S from 3.56 to 2.14 Å. The sheet bends by 0.2 Å across the cell."}]}, {"charge": 1, "method": "HSE06", "net_spin_μB": 5, "structure": "One Fe lies 0.22 Å along the normal and 0.06 Å sideways from a site of Hf, with 6 S at 2.39 (×2), 2.48 (×2), 2.52 and 2.54 Å and 2 Hf at 3.56 Å. Of the host's atoms, these have drawn together: S–S from 3.65 to 2.08 Å. Of the host's atoms, these have drawn apart: Hf–S from 2.55 to 3.61 Å (×2). The sheet bends by 0.1 Å across the cell.", "largest_moments_μB": ["Fe 3.91", "S 0.16", "S 0.16", "S 0.15", "S 0.15", "S 0.13", "S 0.12"], "Bader_charges_e": ["Fe +1.38"], "one_electron_levels_in_the_gap_eV": {"HSE06": ["0.02: up, filled, 87% on S, 7% on Fe, 6% on Hf"], "r²SCAN+rVV10 with spin–orbit coupling": ["0.33: empty", "0.38: empty", "0.45 (×2): empty", "0.49: empty", "1.33 (×2): empty"]}, "charge_correction_eV": 0.46, "nearest_atoms": ["Fe 0.00 0.00 -0.34", "S 1.64 -0.26 1.50", "S 0.60 1.55 1.51", "S 0.09 -2.06 -1.55", "S -1.74 1.11 -1.55", "S -1.72 -0.99 1.24", "S 1.90 1.10 -1.58", "Hf -1.76 -3.08 -0.12", "Hf -3.55 0.02 -0.12", "Hf 3.73 0.14 -0.15", "Hf 1.99 3.16 -0.15", "Hf -2.00 3.27 -0.32", "Hf 1.83 -3.36 -0.32"], "next_states_found": [{"higher_by_eV": {"HSE06": 0.14}, "net_spin_μB": 3, "structure": "One Fe lies on a site of Hf, with 6 S at 2.37 Å and 6 Hf at 3.66 Å."}, {"higher_by_eV": {"HSE06": 0.35}, "net_spin_μB": 3, "structure": "One Fe lies 0.16 Å along the normal and 0.15 Å sideways from a site of Hf, with 6 S at 2.32 (×2), 2.35 (×2), 2.63 and 2.77 Å and 2 Hf at 3.49 Å. Of the host's atoms, these have drawn together: S–S from 3.65 to 2.02 Å. Of the host's atoms, these have drawn apart: Hf–S from 2.55 to 3.57 Å (×2). The sheet bends by 0.2 Å across the cell."}]}, {"charge": 0, "method": "HSE06", "net_spin_μB": 4, "structure": "One Fe lies on a site of Hf, with 6 S at 2.37 (×4) and 2.57 (×2) Å and 6 Hf at 3.61 (×2) and 3.63 (×4) Å.", "largest_moments_μB": ["Fe 3.65", "S 0.14", "S 0.14"], "Bader_charges_e": ["Fe +1.35"], "one_electron_levels_in_the_gap_eV": {"HSE06": ["0.82: up, empty, 76% on S, 16% on Fe, 8% on Hf", "1.91: down, empty, 54% on Fe, 26% on S, 20% on Hf", "1.97 (×2): down, empty, 54% on Fe, 26% on S, 21% on Hf"], "r²SCAN+rVV10 with spin–orbit coupling": ["0.01: filled", "0.93: empty", "1.02 (×2): empty", "1.18: empty"]}, "nearest_atoms": ["Fe 0.00 0.00 0.00", "S 1.73 0.95 -1.32", "S -1.73 -0.95 1.32", "S 0.04 -1.97 -1.32", "S -0.04 1.97 1.32", "S 1.79 -1.03 1.53", "S -1.79 1.04 -1.53", "Hf 1.80 3.12 0.00", "Hf -1.80 -3.12 0.00", "Hf -1.84 3.12 -0.16", "Hf 1.84 -3.12 0.16", "Hf 3.63 -0.04 0.16", "Hf -3.63 0.04 -0.16"], "next_states_found": [{"higher_by_eV": {"HSE06": 0.11}, "net_spin_μB": 2, "structure": "One Fe lies on a site of Hf, with 6 S at 2.37 (×2) and 2.40 (×4) Å and 6 Hf at 3.61 Å."}, {"higher_by_eV": {"HSE06": 0.23}, "net_spin_μB": 6, "structure": "One Fe lies on a site of Hf, with 6 S at 2.50 Å and 6 Hf at 3.58 Å."}]}, {"charge": -1, "method": "HSE06", "net_spin_μB": 5, "structure": "One Fe lies on a site of Hf, with 6 S at 2.50 Å and 6 Hf at 3.58 Å.", "largest_moments_μB": ["Fe 3.99", "S 0.13", "S 0.13", "S 0.13", "S 0.13", "S 0.13", "S 0.13"], "Bader_charges_e": ["Fe +1.43"], "one_electron_levels_in_the_gap_eV": {"HSE06": ["2.16 (×2): down, empty, 42% on Hf, 35% on S, 23% on Fe"], "r²SCAN+rVV10 with spin–orbit coupling": ["0.04 (×2): filled", "1.19 (×2): empty", "1.21: empty"]}, "charge_correction_eV": 0.48, "nearest_atoms": ["Fe 0.00 0.00 0.00", "S 1.79 1.03 -1.42", "S 0.00 -2.06 -1.42", "S -1.79 1.03 -1.42", "S 1.79 -1.03 1.42", "S -1.79 -1.03 1.42", "S 0.00 2.07 1.42", "Hf 1.79 -3.10 0.00", "Hf -1.79 3.10 0.00", "Hf 3.58 0.00 0.00", "Hf -1.79 -3.10 0.00", "Hf 1.79 3.10 0.00", "Hf -3.58 0.00 0.00"]}, {"charge": -2, "method": "HSE06", "net_spin_μB": 4, "structure": "One Fe lies on a site of Hf, with 6 S at 2.55 (×2) and 2.60 (×4) Å and 6 Hf at 3.53 (×2) and 3.55 (×4) Å.", "largest_moments_μB": ["Fe 3.59", "S 0.06", "S 0.06"], "Bader_charges_e": ["Fe +1.19"], "one_electron_levels_in_the_gap_eV": {"HSE06": ["0.25: up, filled, 77% on S, 15% on Fe, 9% on Hf", "0.28: up, filled, 75% on S, 16% on Fe, 9% on Hf", "0.36: down, filled, 73% on Fe, 21% on S, 6% on Hf"], "r²SCAN+rVV10 with spin–orbit coupling": ["0.44 (×2): filled", "1.14: filled"]}, "charge_correction_eV": 1.92, "nearest_atoms": ["Fe 0.00 0.00 -0.01", "S 1.83 -1.06 1.41", "S -1.83 1.06 -1.43", "S -1.85 -1.07 1.47", "S 0.00 2.15 1.46", "S 1.86 1.08 -1.48", "S 0.00 -2.15 -1.47", "Hf -1.76 -3.05 -0.01", "Hf 1.77 3.05 0.00", "Hf -1.77 3.08 0.03", "Hf 1.77 -3.08 -0.03", "Hf -3.55 0.00 0.02", "Hf 3.55 0.00 -0.03"]}], "lowest_neutral_shapes_of_the_search": [{"method": "r²SCAN+rVV10, roughly, in the small cell", "above_the_lowest_eV": 0.0, "net_spin_μB": 4, "structure": "One Fe lies on a site of Hf, with 6 S at 2.37 (×4), 2.57 and 2.60 Å and 6 Hf at 3.59 (×3) and 3.61 (×3) Å."}, {"method": "r²SCAN+rVV10, roughly, in the small cell", "above_the_lowest_eV": 1.71, "net_spin_μB": 4, "structure": "One Fe lies 0.17 Å along the normal and 0.21 Å sideways from a site of Hf, with 6 S at 2.37, 2.39, 2.48, 2.50 (×2) and 2.76 Å and 2 Hf at 3.34 and 3.36 Å. Of the host's atoms, these have drawn together: S–S from 3.63 to 2.11 Å. Of the host's atoms, these have drawn apart: Hf–S from 2.54 to 3.53 Å (×2)."}], "run_times": ["r²SCAN+rVV10 single point in our DFT code (36 atoms): 14 s on 4 vCPUs (AMD EPYC).", "r²SCAN+rVV10 rough relaxations of the search, up to eight in turn, in our DFT code, 19 runs (36 atoms): 36 to 1,276 s each on 4 vCPUs (AMD EPYC, Intel Xeon).", "relaxations with a learned potential, and not DFT (36 atoms): 10 s on one shared H100.", "relaxations with the learned potential PET-MAD, and not DFT (36 atoms): 103 s on 16 vCPUs (AMD EPYC).", "r²SCAN+rVV10 single point in our DFT code, 7 runs (108 atoms): 45 to 349 s each on 16 vCPUs (AMD EPYC, Intel Xeon).", "r²SCAN+rVV10 relaxation in our DFT code, 13 runs (108 atoms): 121 to 671 s each on 16 vCPUs (AMD EPYC, AMD EPYC 9755, Intel Xeon).", "HSE06 single point in our DFT code (108 atoms): 17 s on one H200.", "HSE06 relaxation in our DFT code, 8 runs (108 atoms): 16 to 67 s each on one H200.", "HSE06 relaxation in our DFT code, 11 runs (108 atoms): 300 to 1,608 s each on 16 vCPUs (AMD EPYC, Intel Xeon).", "HSE06 search for a lower electronic state in our DFT code (108 atoms): 1,433 s on 16 vCPUs (AMD EPYC).", "r²SCAN+rVV10 search for a lower electronic state in our DFT code, 6 runs (108 atoms): 249 to 2,264 s each on 16 vCPUs (AMD EPYC, Intel Xeon).", "screened hybrid single point in our DFT code (108 atoms): 819 s on 16 vCPUs (AMD EPYC).", "screened hybrid single point with a search for a lower electronic state in our DFT code (108 atoms): 3,012 s on 32 vCPUs (AMD EPYC).", "rev-vdW-DF2 single point in our DFT code (108 atoms): 30 s on 16 vCPUs (AMD EPYC).", "rev-vdW-DF2 relaxation with a search for a lower electronic state in our DFT code, 5 runs (108 atoms): 139 to 569 s each on 16 vCPUs (AMD EPYC, Intel Xeon).", "r²SCAN+rVV10 spin–orbit single point in our DFT code (108 atoms): 107 s on 32 vCPUs (AMD EPYC).", "r²SCAN+rVV10 spin–orbit single point with a search for a lower electronic state in our DFT code, 5 runs (108 atoms): 35 to 187 s each on one H200.", "HSE06 search for a lower electronic state in our DFT code, 4 runs (108 atoms): 36 to 113 s each on one H200.", "screened hybrid single point with a search for a lower electronic state in our DFT code, 4 runs (108 atoms): 124 to 358 s each on one H200."]}